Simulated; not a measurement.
{"formula": "Nb2SnC", "space_group": "P6_3/mmc", "property": "relaxed structure and ground state", "method": {"name": "HSEsol", "program": "dft", "in_general": "The crystal is relaxed with density functional theory in a plane-wave PAW code, using HSEsol, a hybrid of PBEsol with a quarter of exact exchange at short range, with spin. DFT starts from a learned potential's guess (PET-MAD or PET-OMat) where that lies near the starting structure, and from the starting structure too where the guess goes far. A few collinear magnetic orders are tried wherever a moment survives, and the relaxation keeps the starting symmetry unless such an order lowers it. All this is at 0 K, for perfectly ordered crystals, without zero-point energy, spin–orbit coupling, a Hubbard U or long-range dispersion forces. Here r²SCAN relaxes each crystal first and searches its magnetic orders. HSEsol then relaxes it again on a coarser k-mesh, and its energy is corrected to the usual mesh by the change that r²SCAN shows between the two. In HSE06, where we tested it, that leaves an error of about 2 meV per atom in an insulator, and up to 20 in a metal. Where both functionals give a crystal no moments and a gap of over 0.15 eV, and r²SCAN shows that the coarser mesh displaces its structure, that is corrected in the same way.", "caveats": ["HSEsol keeps HSE06's screening length, which HSE06's authors chose partly by its agreement with 13 solids' measured band gaps."]}, "notes": ["HSEsol began from r²SCAN's result, and ran on a coarser k-mesh. Its energy is corrected to the usual mesh by the change that r²SCAN shows between the two, which in a metal leaves it uncertain by 5 to 20 meV per atom."], "structure": {"cell": {"a": 3.225, "c": 13.623}, "sites": [["Nb", "4f", "1/3", "2/3", 0.5828], ["Sn", "2c", "1/3", "2/3", 0.25], ["C", "2a", 0, 0, 0]], "relaxed_in": "HSEsol", "starting_structure": "a calculated one from the Materials Project", "before_relaxation": {"space_group": "P6_3/mmc", "cell": {"a": 3.283, "c": 13.769}, "sites": [["Nb", "4f", "1/3", "2/3", 0.5833], ["Sn", "2c", "1/3", "2/3", 0.25], ["C", "2a", 0, 0, 0]]}}, "values": {"volume_Å3_per_atom": 15.34, "density_g_per_cm3": 8.57, "formation_energy_eV_per_atom": -0.588, "band_gap_eV": 0.0, "magnetic_order": "none"}, "notes_on_the_results": {"notes": ["Relaxed Nb₂SnC: space group P6_3/mmc, 8 atoms in the primitive cell, 15.34 Å³ per atom, 8.57 g/cm³", "Neighbours: Nb has 3 C at 2.18 Å, 9 Nb (3 at 2.93 and 6 at 3.23 Å) and 3 Sn at 2.94 Å. Sn has 6 Nb at 2.94 Å and 6 Sn at 3.23 Å [anticuboctahedron]. C has 6 Nb at 2.18 Å [CNb₆ octahedron, angles 84 to 96°].", "Formation energy: −0.588 eV per atom, from bcc Nb (space group Im-3m), grey Sn (space group Fd-3m) and graphite (space group P6_3/mmc).", "Magnetism: no moments. No lower state with moments came from a search in r²SCAN, or from a start with high spins in HSEsol.", "r²SCAN had relaxed the crystal to 15.91 Å³ per atom.", "Band gap (HSEsol): none, so it is a metal."]}, "run_times": {"this_calculation": ["r²SCAN single point, 7 runs (8 atoms): from 4 s (128 k-points) to 21 s (900 k-points) on 4 vCPUs, summing to 63 s.", "r²SCAN relaxation, 2 runs (8 atoms, 4 steps): 15 s (432 k-points) and 22 s (900 k-points) on 4 vCPUs (Intel Xeon Platinum 8488C).", "HSEsol single point, 3 runs (8 atoms, 128 k-points): from 16 s to 2.5 min (spin-polarised) on 16 vCPUs, summing to 5.2 min.", "HSEsol relaxation (8 atoms, 128 k-points, 6 steps): 2.5 min on 16 vCPUs (Intel Xeon).", "Together these used 2.2 vCPU-hours."]}}